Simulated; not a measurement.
{"material": "ZrPt3", "space_group": "P6_3/mmc (194)", "method": "Plane-wave PAW DFT in our DFT code, on a perfect, fully ordered crystal, which may really be disordered, or stable only at another pressure or temperature. The main method, r²SCAN, relaxed it at 0 K within its space group, and searched its primitive cell for a lower electronic or magnetic state. Its Fermi surface is in r²SCAN, PBEsol, LAK (the meta-GGA of Lebeda, Aschebrock and Kümmel), HSE06 and r²SCAN with spin–orbit coupling, all from that structure and any moments, with no further search. Spin–orbit coupling is left out unless it's named. The interpolated bands were cut into sheets at a row of energies, for a thermal mean at 295 K, and Chambers's formula was summed over the electrons' semiclassical orbits on them, without magnetic breakdown. Except in any section on phonons, the scattering isn't calculated. Every state is assumed to have either the same mean free path λ or the same relaxation time, whose size then cancels from the weak-field Hall coefficient.", "definitions": "The Hall tensor R is that of E = (R B) × J, and is negative for electrons. Its mean is a third of its trace. The Hall density is 1/|eR|, from that mean, and counts the carriers only for a single round pocket. ρλ is the resistivity times an equal path, and its mean is that of the mean conductivity. The Hall mobility is the size of the mean R over the mean resistivity, so in an anisotropic metal it mixes directions. It's left out where the anisotropy is extreme, or puts it above the mobility for every choice of axes. The ballistic conductance is per area of the named plane. x lies along a, y in the plane of a and b, and z at right angles to both.", "tests": "Our tests, as shares of a Hall tensor's largest component (or of 0.5e-10 m³/C, if that is more), for assumed scattering: in the main method, finer meshes and sheets moved about 4,000 metals' tensors at 0 K by a median 0.3%, about one in 100 by over 10%, and the worst by 56%. Our own sum over the triangles stands in for the orbits where the usual sheets failed, where ρλ differs over tenfold between directions, or where the tensors at 0 and 295 K lie very far apart. In PBEsol, VASP with BoltzTraP2 repeated 131 cells of up to 8 atoms within a median 2.5% for equal paths and 5% for equal times, though a tenth were over about 20% off, and the worst 73%. The finer settings moved the mean transverse magnetoresistance at 100 T nm by a median 0.3% of itself and up to 20%, where it's over 0.001%. HSE06's k-mesh is twice as coarse as the others', and neither it nor the phonons' meshes were tested.", "lab_check": "Our Hall coefficients missed their lab check, which was fixed beforehand for equal paths. In 15 nonmagnetic compounds at room temperature, two of them silicides and none an aluminide, the main method's differed from the measured ones by a median 59%, with one sign wrong, and 5 of 14 elements' signs were wrong too. For equal times the compounds' differed by 57%, with no sign wrong. With the phonons' own scattering they differed by 39%, with no sign wrong, in the 14 that gave a value. Most of the measurements are of films or were read off figures, and three doubtful ones were left out. Other studies of three of our worst misses, which we looked for only afterwards, differ from those used by up to tenfold and lie nearer to ours, so these figures may overstate our errors up to twofold.", "series": ["The Pt–Zr system: Hall coefficients", "Crystals in P6_3/mmc with 6+6 Pt and 2+2 X in the primitive cell: Hall coefficients"], "doubts": ["Some of these results are doubtful; see the notes after them."], "with_the_phonons'_scattering": "Its phonons weren't calculated, so its stability is unchecked too.", "Hall_coefficient_at_295_K_for_assumed_scattering_1e-10_m3_C": {"r²SCAN": {"equal_mean_free_paths": {"field along a": -9.97, "field along c": 33.5, "mean": 4.52}, "equal_relaxation_times": {"field along a": 22.5, "field along c": 67.0, "mean": 37.3}}, "PBEsol": {"equal_mean_free_paths": {"field along a": -10.5, "field along c": 36.0, "mean": 5.0}, "equal_relaxation_times": {"field along a": 28.9, "field along c": 78.8, "mean": 45.6}}, "LAK": {"equal_mean_free_paths": {"field along a": -10.2, "field along c": 34.1, "mean": 4.55}, "equal_relaxation_times": {"field along a": 18.8, "field along c": 62.1, "mean": 33.2}}, "HSE06": {"equal_mean_free_paths": {"field along a": -11.1, "field along c": 37.1, "mean": 4.98}, "equal_relaxation_times": {"field along a": 20.0, "field along c": 70.0, "mean": 36.7}}, "r²SCAN with spin–orbit coupling": {"equal_mean_free_paths": {"field along a": -11.7, "field along c": 40.3, "mean": 5.66}, "equal_relaxation_times": {"field along a": 29.2, "field along c": 85.9, "mean": 48.1}}}, "its_mean_for_equal_paths": {"sign": "All 5 methods with a value have it positive, though they share that assumption.", "range_across_methods_1e-10_m3_C": 1.14, "as_percent_of_their_mean_size": 23.0}, "from_that_mean": {"r²SCAN": {"sign": "as of holes", "Hall_density_1e22_per_cm3": 1.38, "Hall_density_per_atom": 0.225, "Hall_mobility_for_each_nm_of_path_cm2_V_s": 0.745}, "PBEsol": {"sign": "as of holes", "Hall_density_1e22_per_cm3": 1.25, "Hall_density_per_atom": 0.203, "Hall_mobility_for_each_nm_of_path_cm2_V_s": 0.768}, "LAK": {"sign": "as of holes", "Hall_density_1e22_per_cm3": 1.37, "Hall_density_per_atom": 0.224, "Hall_mobility_for_each_nm_of_path_cm2_V_s": 0.774}, "HSE06": {"sign": "as of holes", "Hall_density_1e22_per_cm3": 1.25, "Hall_density_per_atom": 0.204, "Hall_mobility_for_each_nm_of_path_cm2_V_s": 0.79}, "r²SCAN with spin–orbit coupling": {"sign": "as of holes", "Hall_density_1e22_per_cm3": 1.1, "Hall_density_per_atom": 0.18, "Hall_mobility_for_each_nm_of_path_cm2_V_s": 0.823}}, "by_band_in_r²SCAN_for_equal_paths": {"about": "The bands near the Fermi level, upwards in energy, but for those with next to no part. Two that a screw axis sticks together on a face of the zone count as one.", "bands": [{"percent_of_the_conductivity": 0.0, "part_of_the_mean_Hall_coefficient_1e-10_m3_C": 0.035}, {"percent_of_the_conductivity": 48.7, "part_of_the_mean_Hall_coefficient_1e-10_m3_C": 26.4}, {"percent_of_the_conductivity": 51.3, "part_of_the_mean_Hall_coefficient_1e-10_m3_C": -21.9}]}, "magnetoresistance": {"about": "The rise of the resistivity in a field, in % and to no finer than 0.001, for equal paths. It depends only on the field times the path. A mean is over fields and currents along x, y and z. These values have no lab check.", "transverse_mean": {"r²SCAN": {"100 T nm": 1.5, "1000 T nm": 62.0}, "PBEsol": {"100 T nm": 1.5, "1000 T nm": 66.0}, "LAK": {"100 T nm": 1.5, "1000 T nm": 61.0}, "HSE06": {"100 T nm": 1.4, "1000 T nm": 63.0}, "r²SCAN with spin–orbit coupling": {"100 T nm": 1.4, "1000 T nm": 68.0}}, "longitudinal_mean": {"r²SCAN": {"100 T nm": 0.32, "1000 T nm": 5.9}, "PBEsol": {"100 T nm": 0.33, "1000 T nm": 6.0}, "LAK": {"100 T nm": 0.32, "1000 T nm": 6.1}, "HSE06": {"100 T nm": 0.27, "1000 T nm": 5.4}, "r²SCAN with spin–orbit coupling": {"100 T nm": 0.27, "1000 T nm": 5.3}}, "in_r²SCAN_at_100_T_nm": {"field along x": {"current along x": 0.44, "current along y": 1.6, "current along z": 1.3}, "field along y": {"current along x": 1.6, "current along y": 0.44, "current along z": 1.3}, "field along z": {"current along x": 1.4, "current along y": 1.4, "current along z": 0.067}}}, "Fermi_surface": {"r²SCAN": {"rho_lambda_1e-16_ohm_m2": {"along a": 82.0, "along c": 39.9, "mean": 60.7}, "mean_speed_1e5_m_s": 5.92, "ballistic_conductance_1e15_S_m2": {"(0001)": 0.164, "(10-10)": 0.101, "(11-20)": 0.101, "(10-11)": 0.118}}, "PBEsol": {"rho_lambda_1e-16_ohm_m2": {"along a": 90.2, "along c": 41.8, "mean": 65.1}, "mean_speed_1e5_m_s": 5.51, "ballistic_conductance_1e15_S_m2": {"(0001)": 0.155, "(10-10)": 0.0927, "(11-20)": 0.0926, "(10-11)": 0.109}}, "LAK": {"rho_lambda_1e-16_ohm_m2": {"along a": 78.5, "along c": 39.1, "mean": 58.8}, "mean_speed_1e5_m_s": 6.07, "ballistic_conductance_1e15_S_m2": {"(0001)": 0.168, "(10-10)": 0.105, "(11-20)": 0.105, "(10-11)": 0.122}}, "HSE06": {"rho_lambda_1e-16_ohm_m2": {"along a": 84.4, "along c": 41.9, "mean": 63.0}, "mean_speed_1e5_m_s": 6.5, "ballistic_conductance_1e15_S_m2": {"(0001)": 0.157, "(10-10)": 0.0984, "(11-20)": 0.0984, "(10-11)": 0.113}}, "r²SCAN with spin–orbit coupling": {"rho_lambda_1e-16_ohm_m2": {"along a": 96.8, "along c": 43.6, "mean": 68.8}, "mean_speed_1e5_m_s": 5.12, "ballistic_conductance_1e15_S_m2": {"(0001)": 0.147, "(10-10)": 0.0869, "(11-20)": 0.0872, "(10-11)": 0.103}}}, "at_0_K": {"Hall_coefficient_1e-10_m3_C": {"r²SCAN": {"equal_mean_free_paths": {"field along a": -10.2, "field along c": 32.9, "mean": 4.2}, "equal_relaxation_times": {"field along a": 22.5, "field along c": 67.4, "mean": 37.5}}, "PBEsol": {"equal_mean_free_paths": {"field along a": -10.9, "field along c": 35.5, "mean": 4.55}, "equal_relaxation_times": {"field along a": 28.9, "field along c": 79.6, "mean": 45.8}}, "LAK": {"equal_mean_free_paths": {"field along a": -10.2, "field along c": 33.2, "mean": 4.29}, "equal_relaxation_times": {"field along a": 19.0, "field along c": 62.5, "mean": 33.5}}, "HSE06": {"equal_mean_free_paths": {"field along a": -11.1, "field along c": 36.5, "mean": 4.74}, "equal_relaxation_times": {"field along a": 20.2, "field along c": 70.4, "mean": 36.9}}, "r²SCAN with spin–orbit coupling": {"equal_mean_free_paths": {"field along a": -12.1, "field along c": 39.8, "mean": 5.18}, "equal_relaxation_times": {"field along a": 29.2, "field along c": 86.8, "mean": 48.4}}}, "largest_change_of_a_component_with_finer_meshes_and_sheets_in_r²SCAN": {"equal_mean_free_paths": {"1e-10_m3_C": 0.022, "percent_of_the_largest_component": 0.1}, "equal_relaxation_times": {"1e-10_m3_C": 0.079, "percent_of_the_largest_component": 0.1}}}, "copper_calculated_likewise": {"Hall_coefficient_at_295_K_1e-10_m3_C": {"with_the_phonons'_scattering": {"r²SCAN": -0.399, "PBEsol": -0.389, "RPBE": -0.477}, "equal_mean_free_paths": {"r²SCAN": -0.357, "PBEsol": -0.358, "LAK": -0.35, "HSE06": -0.375}, "equal_relaxation_times": {"r²SCAN": -0.452, "PBEsol": -0.453, "LAK": -0.444, "HSE06": -0.472}}, "transverse_magnetoresistance_at_100_T_nm_percent": {"r²SCAN": 0.027, "PBEsol": 0.027, "LAK": 0.027, "HSE06": 0.028}}, "structure_in_r²SCAN": {"conventional_cell": {"lengths_A": [5.6877, 5.6877, 9.3001], "angles_deg": [90.0, 90.0, 120.0]}, "primitive_vectors_A": [[5.6877, 0.0, 0.0], [-2.8438, 4.9257, 0.0], [0.0, 0.0, 9.3001]], "fractional_sites": [["Zr", 0.0, 0.0, 0.0], ["Zr", 0.0, 0.0, 0.5], ["Zr", 0.3333, 0.6667, 0.25], ["Zr", 0.6667, 0.3333, 0.75], ["Pt", 0.5, 0.0, 0.0], ["Pt", 0.0, 0.5, 0.0], ["Pt", 0.5, 0.5, 0.0], ["Pt", 0.5, 0.0, 0.5], ["Pt", 0.0, 0.5, 0.5], ["Pt", 0.5, 0.5, 0.5], ["Pt", 0.8299, 0.6597, 0.25], ["Pt", 0.3403, 0.1701, 0.25], ["Pt", 0.8299, 0.1701, 0.25], ["Pt", 0.1701, 0.3403, 0.75], ["Pt", 0.6597, 0.8299, 0.75], ["Pt", 0.1701, 0.8299, 0.75]]}, "notes_on_the_results": {"doubts": ["For a field along at least one axis, the Hall coefficient's sign depends on the scattering.", "In r²SCAN its bands' parts of the mean Hall coefficient for equal paths nearly cancel, so unequal scattering could change even its sign.", "In r²SCAN its ρλ differs 2.1-fold between directions, so a polycrystal's Hall coefficient can lie far from this mean."]}, "run_times": ["r²SCAN relaxation of the crystal, with a search for lower electronic states, in our DFT code (16 atoms): 267 s on 32 vCPUs (Intel Xeon).", "r²SCAN Fermi sheets at 295 K, with their orbits in a magnetic field, in our DFT code (16 atoms): 205 s on 16 vCPUs (Intel Xeon).", "r²SCAN Fermi sheets at 0 K, with their orbits in a magnetic field, in our DFT code, 2 runs (16 atoms): 46 to 290 s each on 16 vCPUs (AMD EPYC, Intel Xeon).", "PBEsol Fermi sheets at 295 K, with their orbits in a magnetic field, in our DFT code (16 atoms): 48 s on 16 vCPUs (AMD EPYC 9R45).", "PBEsol Fermi sheets at 0 K, with their orbits in a magnetic field, in our DFT code (16 atoms): 17 s on 16 vCPUs (AMD EPYC).", "LAK Fermi sheets at 295 K, with their orbits in a magnetic field, in our DFT code (16 atoms): 107 s on 16 vCPUs (Intel Xeon).", "LAK Fermi sheets at 0 K, with their orbits in a magnetic field, in our DFT code (16 atoms): 67 s on 16 vCPUs (Intel Xeon).", "HSE06 Fermi sheets at 295 K, with their orbits in a magnetic field, in our DFT code (16 atoms): 119 s on 16 vCPUs (AMD EPYC 9R45).", "HSE06 Fermi sheets at 0 K, with their orbits in a magnetic field, in our DFT code (16 atoms): 167 s on 16 vCPUs (Intel Xeon).", "r²SCAN with spin–orbit coupling Fermi sheets at 295 K, with their orbits in a magnetic field, in our DFT code (16 atoms): 358 s on 16 vCPUs (AMD EPYC 9755).", "r²SCAN with spin–orbit coupling Fermi sheets at 0 K, with their orbits in a magnetic field, in our DFT code (16 atoms): 367 s on 16 vCPUs (Intel Xeon)."]}